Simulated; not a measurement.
{"formula": "ScNiPt2", "space_group": "P4/mmm", "property": "plasma frequency and Fermi velocity", "method": {"name": "r²SCAN", "program": "The DFT code and BoltzTraP2 26.3.1", "known_error": "In our tests on 28 metals, its plasma frequencies missed the measured ones by 13% in the median and were mostly too high, most of all in the magnets Fe and FeSn, at 1.7 and 2.6 times the measured."}, "notes": ["BoltzTraP2 interpolated the bands from 320 irreducible k-points. The sums over the Fermi surface are at 300 K, without spin–orbit coupling. The plasma frequency is Drude's, unscreened. All electrons are taken to have one mean free path λ, which isn't calculated. Correlations that make electrons heavier are left out.", "These are the figures of the magnetic order that is given, and can change much with that order.", "The remaining notes are on the crystal's structure and ground state.", "r²SCAN can give a metal moments that are too large, or that the real one lacks, and can choose the wrong order."], "structure": {"cell": {"a": 3.937, "c": 3.805}, "sites": [["Sc", "1a", 0, 0, 0], ["Ni", "1c", 0.5, 0.5, 0], ["Pt", "2e", 0, 0.5, 0.5]], "relaxed_in": "r²SCAN", "starting_structure": "a calculated one from the Alexandria database"}, "values": {"plasma_frequency_eV": 4.35, "rms_fermi_velocity_1e5_m_per_s": 4.59, "resistivity_times_mean_free_path_1e-16_ohm_m2": 13.9, "lowest_plasma_frequency_eV": 3.93, "highest_plasma_frequency_eV": 4.55, "resistivity_times_mean_free_path_along_best_axis_1e-16_ohm_m2": 13.0, "resistivity_times_mean_free_path_along_worst_axis_1e-16_ohm_m2": 16.0, "spin_polarisation_of_current_percent": -11}, "ground_state": {"method": "r²SCAN", "program": "dft", "energy_above_hull_meV_per_atom": 0, "magnetic_order": "ferromagnetic"}, "notes_on_the_results": {"notes": ["The plasma frequency is 4.55 eV in the ab plane and 3.93 along c, with a root mean square of 4.35.", "The resistivity times λ is 13.0 × 10⁻¹⁶ Ω m² in the ab plane and 16.0 along c, with a harmonic mean of 13.9.", "The mean plasma frequency is 2.91 eV for the majority spin and 3.24 eV for the minority spin, which add in squares. In these sums the two spins have 0.09 and 0.42 states per eV and atom, with root-mean-square velocities of 7.29 and 3.76 × 10⁵ m/s. With one relaxation time, the current's spin polarisation is 11%, in favour of the minority spin."]}, "run_times": {"this_property": ["r²SCAN single point with band energies, 3 runs (4 atoms, 3,456 k-points, spin-polarised): from 9 s (bands at 128 k-points) to 11 s (bands at 320 k-points) on 16 vCPUs (AMD EPYC), summing to 31 s.", "BoltzTraP2, band interpolation and Boltzmann transport, 2 runs (4 atoms): 9 s (10 bands, 128 irreducible k-points) and 10 s (8 bands, 320 irreducible k-points) on 4 vCPUs (AMD EPYC).", "Together these used 9.5 vCPU-minutes."]}}